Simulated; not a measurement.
{"formula": "RbAg2SbS4", "space_group": "P3_221", "property": "relaxed structure and ground state", "method": {"name": "r²SCAN", "program": "VASP 6.6.1", "in_general": "The crystal is relaxed with density functional theory in VASP, a plane-wave PAW code, using r²SCAN, a meta-GGA functional, with spin. DFT starts from a learned potential's guess (PET-MAD or PET-OMat) where that lies near the starting structure, and from the starting structure too where the guess goes far. A few collinear magnetic orders are tried wherever a moment survives, and the relaxation keeps the starting symmetry unless such an order lowers it. All this is at 0 K, for perfectly ordered crystals, without zero-point energy, spin–orbit coupling, a Hubbard U or long-range dispersion forces. VASP gives the energies, forces and stresses, and our own optimiser moves the atoms and the cell, with the stress corrected for the finite cutoff."}, "values": {"volume_Å3_per_atom": 26.88, "density_g_per_cm3": 4.26, "formation_energy_eV_per_atom": -0.5, "cohesive_energy_eV_per_atom": 3.09, "band_gap_eV": 1.05, "least_direct_gap_eV": 1.17, "magnetic_order": "none"}, "structure": {"cell": {"a": 6.667, "c": 16.76}, "sites": [["Rb", "3a", 0.4429, 0, "2/3"], ["Ag", "6c", 0.0954, 0.3936, 0.5714], ["Sb", "3b", 0.2794, 0, "1/6"], ["S", "6c", 0.022, 0.497, 0.9471], ["S", "6c", 0.0929, 0.7607, 0.5064]], "relaxed_in": "r²SCAN", "starting_structure": "a measured one from the Crystallography Open Database", "before_relaxation": {"space_group": "P3_221", "cell": {"a": 6.63, "c": 16.7}, "sites": [["Rb", "3a", 0.443, 0, "2/3"], ["Ag", "6c", 0.0979, 0.3807, 0.5705], ["Sb", "3b", 0.2782, 0, "1/6"], ["S", "6c", 0.0198, 0.4934, 0.9467], ["S", "6c", 0.0924, 0.7598, 0.5079]]}}, "measured": ["Measured at an unlisted temperature: a = 6.630 Å and c = 16.700 Å (Schimek et al., Journal of Solid State Chemistry, 1996; COD 1509707). The relaxed volume is 1.5% larger. In the measured cell, the relaxed fractional coordinates put every atom within 0.10 Å of its measured place."], "notes_on_the_results": {"notes": ["Relaxed RbAg₂SbS₄: space group P3_221, 24 atoms in the primitive cell, 26.88 Å³ per atom, 4.26 g/cm³", "Neighbours: Rb has 8 S at 3.39 to 3.50 Å. Ag has 4 S at 2.49 to 2.74 Å [AgS₄, with angles of 92 to 144°]. Sb has 4 S at 2.36 Å [SbS₄ tetrahedron]. S1 has 1 Sb at 2.36 Å, 2 Ag at 2.50 and 2.74 Å and 2 Rb at 3.43 and 3.50 Å. S2 has 1 Sb at 2.36 Å, 2 Ag at 2.49 and 2.69 Å and 2 Rb at 3.39 and 3.46 Å. The shortest Ag–Sb distance is 3.80 Å and Rb–Ag 3.86 Å.", "DFT ends in this structure both from the starting structure and from a learned potential's guess.", "Formation energy: −0.500 eV per atom, from bcc Rb (space group Im-3m), fcc Ag (space group Fm-3m), rhombohedral Sb (space group R-3m) and orthorhombic S₈ (space group Fddd).", "Magnetism: no moments survive from a start with parallel spins.", "Band gap (r²SCAN): 1.05 eV, indirect, from A to Γ. At their nearest, the two edges' k-points lie 0.19 Å⁻¹ apart. The least direct gap is 1.17 eV, at a point near k = (0, 0, 0.09). Here k is in the reciprocal axes of the conventional cell."]}, "run_times": {"this_calculation": ["VASP, r²SCAN single point, 2 runs (24 atoms, 9 k-points, spin-polarised, light settings): 20 min to 1.9 h each on 4 vCPUs (AMD EPYC).", "VASP, r²SCAN single point (24 atoms, 50 k-points): 9.5 min on 16 vCPUs (AMD EPYC).", "The learned potential PET-OMat, finite-difference Hessian to precondition DFT's relaxation, 2 runs (24 atoms): 14 to 17 s each on 4 vCPUs (AMD EPYC).", "VASP, r²SCAN relaxation, 2 runs (24 atoms, 9 k-points): 13 min (5 steps) and 22 min (6 steps) on 16 vCPUs.", "VASP, r²SCAN single point with band energies (24 atoms, 36 k-points, bands at 41 k-points): 35 min on 16 vCPUs (AMD EPYC).", "Together these used 30 vCPU-hours."]}}